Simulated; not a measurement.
{"formula": "BaCaZnIn", "space_group": "F-43m", "property": "optical response and colour of a metal", "method": {"name": "r²SCAN", "program": "dft", "known_error": "In our tests on 21 metals, its reflectance near 633 nm missed the measured one by 4 percentage points in the median, but by 19 to 28 in copper, TiN and AuAl₂, and in an earlier test by 38 in VN."}, "notes": ["The spectrum is that of independent particles, without local fields or spin–orbit coupling. The free electrons' damping isn't calculated, but taken as 0.1 eV. The transitions between bands are smeared by 0.1 eV, and their lifetimes, which would smooth peaks and dips, are left out.", "A reflectance is a flat surface's at normal incidence, and the colour is that of its mirror reflection in daylight. They and ε are means over polarisations. The film is free-standing and has that mean ε, and the sunlight is AM1.5G. The sphere is far smaller than the wavelength, and a value for a range is a mean over photon energy. The dip is the lowest clear local minimum from 390 to 750 nm, and its place is only rough.", "The lowest plasmon is taken as the first energy at which ε₁ rises through zero with an ε₂ under 2, or under 5 if that zero is sharp. The strongest peak of energy loss can lie far higher."], "structure": {"cell": {"a": 7.987}, "sites": [["Ba", "4a", 0, 0, 0], ["Ca", "4b", 0.5, 0.5, 0.5], ["Zn", "4c", 0.25, 0.25, 0.25], ["In", "4d", 0.75, 0.75, 0.75]], "relaxed_in": "r²SCAN", "starting_structure": "a calculated one from the Alexandria database"}, "values": {"unscreened_plasma_energy_of_free_electrons_eV": 4.28, "lowest_plasmon_eV": 3.59, "interband_onset_eV": null, "width_of_clear_window_above_plasmon_eV": 0.0, "reflectance_percent": {"450 nm": 62, "550 nm": 62, "633 nm": 59, "650 nm": 58}, "permittivity_at_633_nm": {"ε1": -5.8, "ε2": 16}, "dip_in_reflectance": {"wavelength_nm": 720, "reflectance_percent": 54}, "interband_ε2": {"0.5 eV": 42, "0.75 eV": 30, "1 eV": 26, "1.25 eV": 22, "1.5 eV": 14, "2 eV": 16, "3 eV": 5.2, "5 eV": 3.7}, "plasmonic_quality_−ε1/ε2_at_633_nm": 0.36, "colour_CIELAB": {"L*": 82, "a*": -3, "b*": -1, "C*": 3}, "sunlight_absorbed_by_an_opaque_piece_percent": 38, "daylight_through_a_10_nm_film_percent": 30, "absorption_of_a_small_sphere_in_water_um2_per_um3": {"400 to 700 nm": 29, "700 to 1350 nm": 7.2}, "mean_interband_ε2_from_800_to_2500_nm": 26}, "ground_state": {"method": "r²SCAN", "program": "dft", "energy_above_hull_meV_per_atom": 97, "magnetic_order": "none"}, "notes_on_the_results": {"notes": ["With the transitions between bands, the lowest plasmon lies at 3.59 eV, where the mean ε₁ rises through zero and ε₂, with the free electrons' part, is 3.5. With such a loss a zero counts only if its width is under a fifth of its energy, and this one's width is 0.65 eV.", "Up to 8 eV, the mean ε₂ of the transitions between bands has local peaks of 7.1 at 3.9 eV, 3.3 at 6.0 eV and 1.8 at 7.8 eV. It is already over 1 at 0.3 eV, the lowest energy that is looked at, so no onset is given. It is over 1 at the plasmon, so no clear window, in which it would stay under 1, opens there.", "Between 0.5 and 5 eV, a small sphere of it in water absorbs with its most prominent peak at 3.29 eV, where its cross-section for each volume is 99 μm² per μm³ and ε is −2.8 + 3.4i. The sphere's plasmon needs ε₁ near −3.5 and a small ε₂."]}, "run_times": {"this_property": ["r²SCAN single point with independent-particle optics (4 atoms, 8×8×8 k-mesh, 68 bands, k·p interpolation between the k-points): 34 s on 4 vCPUs (AMD EPYC)."]}}